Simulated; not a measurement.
{"formula": "CuAu5", "space_group": "P4/mmm", "property": "Bader charges", "method": {"name": "r²SCAN, with Bader's analysis of the density", "program": "our DFT code", "known_error": "In our tests on over 100 crystals, our DFT code's and VASP's mean charges of an element differed by 0.01 e in the median, and by about 0.3 e at most, in perchlorates, where our DFT code's match a calculation with all the electrons."}, "notes": ["Sites are numbered by element in the order of the structure's list, and are given only where an element's atoms differ by 0.05 e or more.", "A Bader charge is not an oxidation state: in a salt it's usually smaller, and in an alloy it also counts how the atoms share the space.", "Our own script averages the atoms' charges, and gives any maximum of the density on a bond between two like atoms of a non-metal or metalloid to those atoms.", "Electrons between the atoms, as in an electride, count as an atom's unless the density has a maximum there.", "The values leave out spin–orbit coupling."], "structure": {"cell": {"a": 2.918, "c": 11.657}, "sites": [["Cu", "1a", 0, 0, 0], ["Au", "1d", 0.5, 0.5, 0.5], ["Au", "2g", 0, 0, 0.3235], ["Au", "2h", 0.5, 0.5, 0.1451]], "relaxed_in": "r²SCAN", "starting_structure": "a calculated one from the Alexandria database"}, "values": {"mean_charges_e": {"Cu": 0.39, "Au": -0.08}, "charges_of_unlike_sites_e": {"Au1": 0.0, "Au2": -0.01, "Au3": -0.19}, "mean_basin_volumes_Å3": {"Cu": 10.8, "Au": 17.7}}, "ground_state": {"method": "r²SCAN", "program": "our DFT code", "energy_above_hull_meV_per_atom": 1, "magnetic_order": "none"}, "run_times": {"this_property": ["Our DFT code, r²SCAN single point with Bader charges (6 atoms, 864 k-points): 14 s on 4 vCPUs (AMD EPYC)."]}}